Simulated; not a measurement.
{"formula": "Ni3SnS4", "space_group": "C2", "property": "electric field gradients and quadrupole couplings", "method": {"name": "r²SCAN", "program": "our DFT code", "known_error": "In our tests on 74 crystals, none a known magnet or with a U, 83 quadrupole couplings lay typically 10% from the measured ones, but small ones can be far off, and in four salts with nearly degenerate d orbitals Fe's Mössbauer splittings were mostly 1.6 to 3 times too large."}, "notes": ["The gradients are for atoms at rest. Vzz is the tensor's principal value of largest size. A coupling is the size of eQVzz/h, for the isotope's tabulated quadrupole moment Q (Stone, IAEA, INDC(NDS)-0833, 2021). A site's number counts its element's sites in the structure's order.", "Spin–orbit coupling is left out, which can move the gradients at and beside Sn. In our tests it moved some heavy elements' by next to nothing, and Bi's in Bi₂Se₃ by over half.", "The gradients are those of the magnetic state, whose order, uneven filling of the orbitals or slight distortion can give a site a gradient or an asymmetry that the structure's symmetry forbids. Where it makes a site's atoms differ, the largest is given. An NQR line leaves out the hyperfine field of that order, which would split it."], "caution": "Some of these results are doubtful; see the notes after them.", "structure": {"cell": {"a": 11.624, "b": 5.326, "c": 5.236, "beta": 116.05}, "sites": [["Ni", "2a", 0, 0, 0], ["Ni", "4c", 0.2389, 0.0097, 0.7422], ["Sn", "2b", 0, 0.5023, 0.5], ["S", "4c", 0.135, 0.7664, 0.9124], ["S", "4c", 0.1358, 0.2397, 0.3514]], "relaxed_in": "r²SCAN", "starting_structure": "a calculated one from the Open Quantum Materials Database"}, "values": {"sites": {"Ni1": {"Vzz_1e21_V_per_m2": -2.67, "asymmetry": 0.34, "isotope": "61Ni", "quadrupole_coupling_size_MHz": 10.5, "highest_NQR_line_MHz": 5.34}, "Ni2": {"Vzz_1e21_V_per_m2": 7.19, "asymmetry": 0.15, "isotope": "61Ni", "quadrupole_coupling_size_MHz": 28.2, "highest_NQR_line_MHz": 14.1}, "Sn": {"Vzz_1e21_V_per_m2": 1.06, "asymmetry": 0.94}, "S1": {"Vzz_1e21_V_per_m2": 9.14, "asymmetry": 0.22, "Vzz_axis": "at 75° to its shortest bond (to Ni)", "isotope": "33S", "quadrupole_coupling_size_MHz": 15.3, "highest_NQR_line_MHz": 7.73}, "S2": {"Vzz_1e21_V_per_m2": 9.09, "asymmetry": 0.18, "Vzz_axis": "towards a neighbouring Sn", "isotope": "33S", "quadrupole_coupling_size_MHz": 15.2, "highest_NQR_line_MHz": 7.66}}}, "ground_state": {"method": "r²SCAN", "program": "our DFT code", "energy_above_hull_meV_per_atom": 92, "magnetic_order": "antiferromagnetic", "kind_of_order_is_decided_in_this_method": false}, "notes_on_the_results": {"notes": ["By Löwdin's projections, S1's p orbital along the axis of Vzz holds 1.40 electrons, and the two across it 1.65 each on average; S2's p orbital along the axis of Vzz holds 1.40 electrons, and the two across it 1.65 each on average. These counts move charge from anions to cations, so they compare only between sites with like neighbours, and to about 0.03 electron. In our tests such counts followed large changes of a gradient, but not always those of about 10%.", "The gradient at Ni1 and Ni2 is less sure than the known error says. In our repeats of gradients over 0.3 × 10²¹ V/m² that passed our other checks, our DFT code's and VASP's sizes differed by over a quarter at 17 of 48 sites of Ni and 12 of 44 of Ir, against 4% of all others.", "At Ni1, Ni2 and Sn, a coarser mesh of k-points may change the gradient by up to a quarter, or by 0.04 × 10²¹ V/m² where it is small.", "Where the asymmetry is near 1, Vzz's sign and axis say little.", "The remaining notes are on the crystal's structure and ground state.", "The crystal's relaxation began in space group I-42m with 8 atoms in the primitive cell, and didn't keep that symmetry.", "The magnetic order is undecided, since the lowest states are too close to rank with confidence. DFT often gives a metal weak moments that the real one lacks, so this one's may not be real.", "The ground state's bands, in r²SCAN, touch or overlap only slightly, and that functional can close a real gap."]}, "run_times": {"this_property": ["Our DFT code, r²SCAN single point with electric field gradients, 2 runs (16 atoms, spin-polarised): 93 s (375 k-points) and 3.0 min (720 k-points) on 16 vCPUs (AMD EPYC).", "Our DFT code, r²SCAN single point (16 atoms, 300 k-points, spin-polarised): 77 s on 16 vCPUs (AMD EPYC).", "Together these used 93 vCPU-minutes."]}}